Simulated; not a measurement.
{"formula": "P3N5", "space_group": "Imm2", "property": "effective masses", "method": {"name": "r²SCAN without spin–orbit coupling or phonons, as the bare bands' conductivity masses, averaged over each edge's carriers at 300 K", "program": "The DFT code and BoltzTraP2 26.3.1", "known_error": "In our tests against HSE06 with spin–orbit coupling, r²SCAN's mean masses were 8% off for the electrons of 12 semiconductors and 13% off for the holes of nine, which were mostly too light."}, "notes": ["A carrier's mass is the harmonic mean over directions.", "The distance to the next band is the least at one k-point, among the states within 0.1 eV of the edge.", "Coordinates of k are in the reciprocal axes of the conventional cell.", "The remaining notes are on the crystal's structure and ground state.", "The measured crystal that matches it was made under high pressure, and may be only metastable at normal pressure.", "A real form can lie above another if it is made at high pressure or temperature. DFT can also misrank two forms, as r²SCAN puts rutile above anatase, and hcp Co above bcc.", "The gap in r²SCAN is typically 20 to 30% too narrow, by our tests."], "structure": {"cell": {"a": 2.616, "b": 12.933, "c": 4.433}, "sites": [["P", "2a", 0, 0, 0], ["P", "4d", 0, 0.3176, 0.1532], ["N", "2b", 0, 0.5, 0.6971], ["N", "4d", 0, 0.1039, 0.7769], ["N", "4d", 0, 0.2249, 0.427]], "relaxed_in": "r²SCAN", "starting_structure": "a measured one from the Crystallography Open Database"}, "values": {"electron_mass_mₑ": 1.0, "electron_masses_by_direction_mₑ": {"along b": 0.85, "along a": 0.87, "along c": 1.6}, "electron_density_of_states_mass_mₑ": 2.5, "effective_density_of_conduction_states_at_300_K_per_cm3": 1e+20, "conduction_bottom_at": "near k = (0.45, 1, 0.38)", "distance_to_the_next_conduction_band_eV": 1.01, "hole_mass_mₑ": 1.1, "hole_masses_by_direction_mₑ": {"along b": 0.42, "along a": 3.8, "along c": 5.0}, "hole_density_of_states_mass_mₑ": 3.5, "effective_density_of_valence_states_at_300_K_per_cm3": 1.7e+20, "valence_top_at": "near k = (0.16, 1, 0)", "distance_to_the_next_valence_band_eV": 1.47}, "ground_state": {"method": "r²SCAN", "program": "dft", "energy_above_hull_meV_per_atom": 88, "magnetic_order": "none"}, "notes_on_the_results": {"notes": ["The remaining notes are on the crystal's structure and ground state.", "The crystal lies 88 meV per atom above another structure of this formula, one from the Materials Project in space group C2/c."]}, "run_times": {"this_property": ["r²SCAN single point with band energies, 6 runs (8 atoms, 135 k-points): from 5 s (bands at 2 k-points) to 14 s (bands at 288 k-points) on 4 vCPUs (AMD EPYC), summing to 64 s.", "BoltzTraP2, band interpolation and Boltzmann transport (8 atoms, 2 bands, 643 irreducible k-points): 11 s on 4 vCPUs (AMD EPYC).", "Together these used 5.0 vCPU-minutes."]}}